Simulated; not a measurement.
{"formula": "Mg3Ni2Zn", "space_group": "Fd-3m", "property": "optical response and colour of a metal", "method": {"name": "r²SCAN", "program": "dft", "known_error": "In our tests on 21 metals, its reflectance near 633 nm missed the measured one by 4 percentage points in the median, but by 19 to 28 in copper, TiN and AuAl₂, and in an earlier test by 38 in VN."}, "notes": ["The spectrum is that of independent particles, without local fields or spin–orbit coupling. The free electrons' damping isn't calculated, but taken as 0.1 eV. The transitions between bands are smeared by 0.1 eV, and their lifetimes, which would smooth peaks and dips, are left out.", "A reflectance is a flat surface's at normal incidence, and the colour is that of its mirror reflection in daylight. They and ε are means over polarisations. The film is free-standing and has that mean ε, and the sunlight is AM1.5G. The sphere is far smaller than the wavelength, and a value for a range is a mean over photon energy. The dip is the lowest clear local minimum from 390 to 750 nm, and its place is only rough.", "The lowest plasmon is taken as the first energy at which ε₁ rises through zero with an ε₂ under 2, or under 5 if that zero is sharp. The strongest peak of energy loss can lie far higher. Over 8 eV ε₁ often grazes zero, so the plasmon can be many eV wide, and another zero could have counted. Its energy hasn't been tested against measurement."], "values": {"unscreened_plasma_energy_of_free_electrons_eV": 4.0, "lowest_plasmon_eV": 12.11, "interband_onset_eV": null, "reflectance_percent": {"450 nm": 60, "550 nm": 63, "633 nm": 68, "650 nm": 69}, "permittivity_at_633_nm": {"ε1": -13, "ε2": 21}, "dip_in_reflectance": {"wavelength_nm": 430, "reflectance_percent": 58}, "interband_ε2": {"0.5 eV": 83, "0.75 eV": 33, "1 eV": 28, "1.25 eV": 28, "1.5 eV": 27, "2 eV": 19, "3 eV": 13, "5 eV": 3.4}, "plasmonic_quality_−ε1/ε2_at_633_nm": 0.63, "colour_CIELAB": {"L*": 84, "a*": 2, "b*": 3, "C*": 4}, "sunlight_absorbed_by_an_opaque_piece_percent": 32, "daylight_through_a_10_nm_film_percent": 24, "absorption_of_a_small_sphere_in_water_um2_per_um3": {"400 to 700 nm": 16, "700 to 1350 nm": 4.6}, "mean_interband_ε2_from_800_to_2500_nm": 34}, "structure": {"origin_choice": 2, "cell": {"a": 11.407}, "sites": [["Mg", "48f", 0.4269, 0.125, 0.125], ["Ni", "32e", 0.2052, 0.2052, 0.2052], ["Zn", "16c", 0, 0, 0]], "relaxed_in": "r²SCAN", "starting_structure": "a guess, made by putting other elements into another crystal's structure, and relaxing or resizing it with learned potentials"}, "ground_state": {"method": "r²SCAN", "program": "dft", "energy_above_hull_meV_per_atom": 0, "magnetic_order": "none"}, "notes_on_the_results": {"notes": ["With the transitions between bands, the lowest plasmon lies at 12.11 eV, where the mean ε₁ rises through zero and ε₂, with the free electrons' part, is 0.84.", "The mean ε₂ of the transitions between bands is already over 1 at 0.3 eV, the lowest energy that is looked at, so no onset is given. A clear window, in which it stays under 1 just above the plasmon, is looked for only where the plasmon lies under 5 eV.", "The absorption of a small sphere of it in water has no strong, clear peak between 0.5 and 5 eV, but rises to 155 μm² per μm³ by 5 eV. The sphere's plasmon needs ε₁ near −3.5 and a small ε₂."]}, "run_times": {"this_property": ["r²SCAN single point with independent-particle optics (24 atoms, 6×6×6 k-mesh, 310 bands, k·p interpolation between the k-points): 93 s on 4 vCPUs (AMD EPYC)."]}}